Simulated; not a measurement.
{"formula": "Ni2PtAl3", "space_group": "P-3m1", "property": "electric field gradients and quadrupole couplings", "method": {"name": "r²SCAN", "program": "dft", "known_error": "In our tests on 74 crystals, 83 quadrupole couplings of various elements lay typically 10% from the measured ones, and within 25% four times in five, though small ones can be far off."}, "notes": ["Spin–orbit coupling is left out, which can move the gradients at and beside Pt. In our tests it moved some heavy elements' by next to nothing, and Bi's in Bi₂Se₃ by over half."], "caution": "Some of these results are doubtful; see the notes after them.", "structure": {"cell": {"a": 4.153, "c": 10.204}, "sites": [["Ni", "1a", 0, 0, 0], ["Ni", "1b", 0, 0, 0.5], ["Ni", "2d", "1/3", "2/3", 0.1635], ["Pt", "2d", "1/3", "2/3", 0.6695], ["Al", "2c", 0, 0, 0.2399], ["Al", "2d", "1/3", "2/3", 0.4169], ["Al", "2d", "1/3", "2/3", 0.9242]], "relaxed_in": "r²SCAN", "starting_structure": "a calculated one from the Alexandria database"}, "values": {"sites": null}, "ground_state": {"method": "r²SCAN", "program": "dft", "energy_above_hull_meV_per_atom": 33, "magnetic_order": "none"}, "notes_on_the_results": {"notes": ["The gradients are for atoms at rest. Vzz is the tensor's principal value of largest size, in 10²¹ V/m², and η its asymmetry. A site's number counts its element's sites in the structure's order. None is given as a value, since a gradient at Pt didn't settle.", "The gradient at Pt didn't settle, since its Vzz of about +0.22 changes by 0.20 on a coarser mesh of k-points.", "Vzz at other sites: Ni1 −0.16, Ni2 −0.22, Ni3 −0.15, Al1 +0.30, Al2 +0.18, Al3 −0.35. Vzz at Ni1 is unsure, since it changes much with the k-points.", "At another element's site that isn't called unsure, a coarser mesh of k-points may change the gradient by up to a quarter, or by 0.04 × 10²¹ V/m² where it is small."]}, "run_times": {"this_property": ["r²SCAN single point with electric field gradients (12 atoms, 1,125 k-points, 800 eV cutoff): 28 s on 16 vCPUs (AMD EPYC).", "r²SCAN single point with electric field gradients (12 atoms, 576 k-points, 800 eV cutoff): 53 s on 4 vCPUs (AMD EPYC).", "Together these used 11 vCPU-minutes."]}}